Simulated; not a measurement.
{"formula": "NaCaSiO3(OH)", "space_group": "P2_1", "property": "point defect", "of": {"defect": "La on Ca's site"}, "method": {"name": "HSE06 supercell at one k-point, with the atoms held where r²SCAN left them after a search in PBEsol, and corrected for its size", "program": "VASP 6.6.1, with our DFT code for the band gap and the permittivities, and pydefect 0.10.1 for the correction"}, "notes": ["Charges from +1 to −1 were calculated, in a supercell of 96 atoms whose images lie 9.8 Å apart. There, at one mean-value k-point, away from Γ, VASP relaxed eleven defect structures with PBEsol, and then, with r²SCAN, the best at each charge that the defect held. A relaxation stops, often at its first step in the second functional, once it is predicted to gain under 4 meV more in the first or 8 meV in the second, and that gain is counted. One that runs out of steps may have up to 50 meV left. The size correction (after Kumagai and Oba) uses a static permittivity of 6.8 to 12.1 by axis.", "Only the nearest neighbours are listed, so longer bonds may be left out.", "The remaining notes are on the crystal's structure and ground state.", "The gap in r²SCAN is typically 20 to 30% too narrow, by our tests."], "caution": "Some of these results are doubtful; see the notes after them.", "values": {"host_band_gap_eV": 6.29, "stable_charges": null, "transition_levels": [{"charges": "+1/0", "above_valence_band_eV": null, "below_conduction_band_eV": null}]}, "structure": {"cell": {"a": 5.4, "b": 7.033, "c": 5.453, "beta": 116.46}, "sites": [["Na", "2a", 0.1376, 0, 0.2572], ["Ca", "2a", 0.504, 0.2516, -0.007], ["H", "2a", 0.4603, 0.268, 0.4639], ["Si", "2a", 0.1566, 0.5116, 0.3737], ["O", "2a", 0.1755, 0.0024, 0.802], ["O", "2a", 0.2651, 0.5047, 0.7032], ["O", "2a", 0.2885, 0.6928, 0.2884], ["O", "2a", 0.2888, 0.315, 0.2948]], "relaxed_in": "r²SCAN", "starting_structure": "a measured one from the Crystallography Open Database"}, "ground_state": {"method": "r²SCAN", "program": "our DFT code", "energy_above_hull_meV_per_atom": 0, "magnetic_order": "none"}, "notes_on_the_results": {"notes": ["VASP then ran HSE06 on two of the defect's structures and on the perfect cell, with the atoms held. Those are the states that were stable in r²SCAN or might become so, with any other spin that lay lowest in PBEsol but that neither of the two could hold, and the hybrid hasn't tested any other charge. The valence-band top is the perfect cell's highest level, moved by r²SCAN's step from its k-point to the true top, and the gap of 6.3 eV is HSE06's by our DFT code.", "The study in r²SCAN has these doubts. At a charge of 0 the electron settles on La, whose empty 4f levels r²SCAN puts too low, so that charge's energy and levels aren't settled. The hybrid ran only on its structures, so a level beside a charge of 0 isn't settled here either.", "As the Fermi level rises through the gap, the defect's charge seems to go from +1 to 0. (+1/0) isn't settled: at a charge of 0, the study in r²SCAN, with self-interaction taken out, traps its electron, and the hybrid binds it less than that study does, and by under 0.6 eV if at all, on a structure from that study. It isn't known whether the defect can turn negative.", "Counting from the valence-band top, the study from r²SCAN's energies, in the same gap, has (+1/0) at 4.94 eV. That study's energy at a charge of 0 isn't plain r²SCAN's, whose self-interaction tends to spread a carrier. The trapped electron's energy is taken from its orbital, as calculated in the same structure without that carrier. Not all of that study's levels are settled.", "At a charge of +1, it has 6 O at 2.37 to 2.53 Å and 2 H at 2.78 to 2.86 Å, where Ca had 6 O at 2.31 to 2.44 Å and 2 H at 2.68 to 2.79 Å.", "With self-interaction taken out, the study in r²SCAN traps an electron 1.35 eV from the conduction-band bottom, at a charge of 0. Methods can differ by half an eV or more on such a carrier, even on one structure.", "Where La has a partly filled d or f shell, its levels are less sure, since its structures and spins come from semilocal functionals, and a hybrid too can misplace such a shell. At a charge of −1 the extra electrons spread widely from each of the search's usual starting structures that settled in PBEsol, whose conduction band lies too low. So four distorted starting structures were relaxed again at a k-point where that band lies 0.66 eV higher. The lowest structure that kept those electrons localised was relaxed in r²SCAN at the usual k-point, and kept them there too.", "These further numbers aren't settled. A state at a charge of 0 isn't counted, since a carrier is bound less than in r²SCAN with its self-interaction taken out. If it is counted, then by HSE06's own states, at +1 and 0, (+1/0) lies 0.34 eV inside the conduction band.", "No starting structure put a second electron into the first one's distortion, so a state with two may lie lower than any here, which would deepen its level or add one.", "HSE06 often makes so wide a gap too narrow, by a few tenths of an eV or, in the widest, by over 2 eV, so levels may lie further from one edge or both than is given, and one just inside the true gap may be missed."], "on_the_method": {"known_error": "Twenty donors' levels were 0.13 eV from measured ones on average, but the eight deeper than 0.1 eV were 0.3 off and the worst 1.2."}}, "run_times": {"this_property": ["Our DFT code, r²SCAN single point (16 atoms, 48 k-points): 11 s on 4 vCPUs (Intel Xeon Platinum 8488C).", "Our DFT code, HSE06 single point with band energies (16 atoms, 32 k-points, bands at 1 k-point): 38 s on 16 vCPUs (AMD EPYC).", "Our DFT code, r²SCAN single point with band energies (16 atoms, 96 k-points, bands at 4 k-points): 22 s on 4 vCPUs (AMD EPYC).", "Our DFT code, r²SCAN DFPT Γ-point phonons, permittivity and Born charges with their ground state (16 atoms, 48 k-points, further k-points of its own for the field's response): 29 s on 16 vCPUs (AMD EPYC).", "pydefect, finite-size charge corrections, 16 runs: 2 to 4 s each on 4 vCPUs (AMD EPYC), summing to 43 s.", "Its runs, timed or not, include those on the perfect crystal, and the semilocal search for the defect's structures."]}}